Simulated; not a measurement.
{"formula": "LaCo5Ge3", "space_group": "Cmcm", "property": "altermagnetism and spin splitting", "method": {"name": "r²SCAN", "program": "dft", "known_error": "Its classing of a given order agreed with a second analysis for all 137 antiferromagnets in our tests, so it is as sure as the calculated order and structure."}, "notes": ["In the calculated order, spins are parallel out to 2.36 Å, and opposed in half of the Co1–Co3 pairs at 2.62 Å and in half of the Co2–Co3 pairs at 2.82 Å. An element's sites are numbered as they come in the structure. The real crystal's pattern can be another.", "The remaining notes are on the crystal's structure and ground state.", "r²SCAN puts the magnetic metals Cr, Fe and Co too low in energy beside many of their compounds, so one that has been made can seem unstable, most of all where that element is among its competing phases.", "r²SCAN can give a metal moments that are too large, or that the real one lacks, and can choose the wrong order."], "caution": "The crystal's structure or ground state is in some doubt; see the notes after the results.", "values": {"is_altermagnet": false, "largest_spin_moment_within_a_sphere_μB": 1.82, "best_other_order_less_best_altermagnet_meV_per_magnetic_atom": -72}, "structure": {"cell": {"a": 3.973, "b": 12.238, "c": 11.196}, "sites": [["La", "4c", 0, 0.1875, 0.25], ["Co", "4a", 0, 0, 0], ["Co", "8f", 0, 0.1847, 0.559], ["Co", "8f", 0, 0.4577, 0.1457], ["Ge", "4c", 0, 0.9008, 0.25], ["Ge", "8f", 0, 0.371, 0.5432]], "relaxed_in": "r²SCAN", "starting_structure": "a calculated one from the Alexandria database"}, "ground_state": {"method": "r²SCAN", "program": "dft", "energy_above_hull_meV_per_atom": 46, "magnetic_order": "antiferromagnetic", "kind_of_order_is_decided_in_this_method": false}, "notes_on_the_results": {"notes": ["It isn't an altermagnet, since a translation takes one spin's atoms to the other's, which makes the two spins' bands the same at every k-point. Of the orders that were searched, the best altermagnet lies 72 meV per Co higher. That compares the best order of each sort on the structure and k-points of the search's rougher runs, and so leaves out what each gains by relaxing.", "The remaining notes are on the crystal's structure and ground state.", "The magnetic order is undecided, since the lowest states are too close to rank with confidence.", "In its magnetic order, a distortion strains the crystal by up to 0.9% and shifts atoms by up to 0.01 Å, which is averaged out in the structure that is given."]}}